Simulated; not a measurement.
{"formula": "BaAgAuSb2", "space_group": "P4/nmm", "property": "Mössbauer parameters", "of": {"nucleus": "121Sb"}, "method": {"name": "r²SCAN+rVV10", "program": "dft", "known_error": "In our tests its isomer shifts missed 16 measured ones by 0.5 mm/s on average, and its quadrupole couplings missed 83 measured ones of various elements, three of them Sb's, by 10% in the median."}, "notes": ["The parameters are for atoms at rest. Velocities are for the γ ray of 37.13 keV. The coupling is eQVzz, for the ground level's tabulated quadrupole moment Q of −543 mb (Stone, IAEA, INDC(NDS)-0833, 2021). A site's number counts its element's sites in the structure's order.", "The isomer shift is against InSb, from the density at the nucleus by a straight line that is fitted to the measured shifts of 16 sites. In our tests that line put InSb itself at +0.47 mm/s, and not at zero. How well it ranks similar crystals hasn't been tested.", "Spin–orbit coupling is left out, which can move the gradients at and beside Au and Sb. In our tests it moved some heavy elements' by next to nothing, and Bi's in Bi₂Se₃ by over half."], "structure": {"origin_choice": 2, "cell": {"a": 4.833, "c": 11.386}, "sites": [["Ba", "2c", 0.25, 0.25, 0.2452], ["Ag", "2a", 0.75, 0.25, 0], ["Au", "2c", 0.25, 0.25, 0.6302], ["Sb", "2b", 0.75, 0.25, 0.5], ["Sb", "2c", 0.25, 0.25, 0.8674]], "relaxed_in": "r²SCAN+rVV10", "starting_structure": "a calculated one, made by putting other elements into a structure from the Materials Project or the Crystallography Open Database and relaxing it with the learned potential PET-OMat"}, "values": {"sites": {"Sb1": {"isomer_shift_mm_per_s": -2.04, "quadrupole_coupling_mm_per_s": 11.09, "Vzz_1e21_V_per_m2": -25.3, "asymmetry": 0, "Vzz_axis": "along c"}, "Sb2": {"isomer_shift_mm_per_s": 0.99, "quadrupole_coupling_mm_per_s": -4.14, "Vzz_1e21_V_per_m2": 9.45, "asymmetry": 0, "Vzz_axis": "along c (towards a neighbouring Au)"}}, "mean_isomer_shift_mm_per_s": -0.53}, "ground_state": {"method": "r²SCAN+rVV10", "program": "dft", "energy_above_hull_meV_per_atom": 0, "magnetic_order": "none"}, "notes_on_the_results": {"notes": ["By Löwdin's projections, Sb1's valence shell holds 1.76 s and 3.48 p electrons, of which the p orbital along the axis of Vzz holds 1.33 electrons, and the two across it 1.07 each on average; Sb2's valence shell holds 1.62 s and 3.96 p electrons, of which the p orbital along the axis of Vzz holds 1.27 electrons, and the two across it 1.34 each on average. These counts move charge from anions to cations, so they compare only between sites with like neighbours, and to about 0.03 electron. In our tests such counts followed large changes of a gradient, but not always those of about 10%. In a few test crystals an s electron was worth about −19 mm/s of shift, and a p electron +1.", "The remaining notes are on the crystal's structure and ground state.", "The crystal's relaxation began in space group P2_1/m with 10 atoms in the primitive cell, and ended within 0.03 Å of the higher symmetry of space group P4/nmm."]}, "run_times": {"this_property": ["r²SCAN+rVV10 single point with electric field gradients, 2 runs (10 atoms): 26 s (720 k-points) and 48 s (1,440 k-points) on 16 vCPUs (AMD EPYC).", "r²SCAN+rVV10 single point (10 atoms, 300 k-points): 23 s on 16 vCPUs (AMD EPYC).", "Together these used 26 vCPU-minutes."]}}